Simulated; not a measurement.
{"material": "amorphous Ta₀.₇Mg₀.₃O₂.₀₅ on monolayer WSe₂", "family": "amorphous insulators on monolayer channels", "design": {"channel": "WSe2", "host": "Ta", "guest": "Mg", "share": 0.3, "nitrogen": 0}, "what": "one periodic stack of amorphous Ta₀.₇Mg₀.₃O₂.₀₅ and monolayer WSe₂, with two interfaces", "formula": "Mg12Ta28W12H8O86Se24", "method": "A stack is periodic, with one perfect trigonal prismatic sheet of 12 formula units between the two faces of a film of the insulator. The film was melted and quenched alone by the learned potential PET-MAD, with every mass set to 25 u, and four hydrogens on each face, which extra anions balance (two H₂O in an oxide). Restraints kept it within 21 Å, the anions apart, and each hydrogen on an anion near its face. That potential, with D3's dispersion, laid the sheet on the film and set the stack's height. Then r²SCAN+rVV10 relaxed its atoms for up to about eight steps at Γ, and r²SCAN at one other k-point lined up the sheet and the film's middle by the potentials at their atoms. The insulator's edges are medians over 6 cells of the glass alone, which PET-MAD quenched and r²SCAN relaxed. They are from PBE0 with 1/ε∞ of exact exchange, in one snapshot of PET-MAD's zero-point and 300 K vibrations. The sheet is cut from the 2H crystal, as r²SCAN+rVV10 relaxes that. Its edges are the free sheet's in HSE06, each moved as spin–orbit coupling moves r²SCAN's. The code is our DFT code, but for the crystal, the spin–orbit shifts and the glass's ε∞, which are VASP's.", "check_against_measurements": {"summary": "This method failed its check, against 20 barriers for holes by photoemission on MoS₂ and WS₂ of one or more layers. A change of insulator was 1.31 eV off (root mean square), where 0.5 was allowed and predicting no change gives 1.28. The values were 1.0 eV off, and the worst, one each of TiO₂ and ZnO, 2.5 eV. Three changes of channel on silica were 0.95 eV off, against 0.57. Six conduction edges by internal photoemission were from 0.4 eV too low to 1.4 eV too high. These figures are from before hydrogen was tethered to the anions in the melt. The channel's gap, which the barrier for electrons subtracts, is unchecked, as are the density, the permittivity and the bonds.", "properties": {}}, "caveats": ["The barriers rest on the dipoles of the film's faces, which the potential and the assumed amount of hydrogen set, and the standard errors leave that out. The potential feels no long-range field, and nothing keeps a film unpolarised. So a stack's barriers are for the film's middle, between faces whose own can differ by 2 eV. An insulator that is grown on a sheet may meet it quite differently, and its screening of the sheet's gap isn't included.", "A stack has a gap if r²SCAN gives it over 0.3 eV at its one k-point. The others are averaged in, and the mean is unsound if they are the majority.", "By our own rule, a cell is partly crystallised if its cations' strongest Bragg peak is over half a perfect crystal's. Glassy ones have 0.15 to 0.4 of it, and some lie between.", "The hybrid's gaps of these glasses can miss those of real films by about 2 eV either way. Silica's is 9.9 eV against a measured 8.9 (Afanas'ev and Stesmans, 2000).", "The quick quench leaves defects in some films, such as molecules of water, or silicon with under four anions."], "this_stack": {"electron_barrier_ev": 1.459, "hole_barrier_ev": 2.743, "r2scan_gap_at_one_k_point_ev": 2.296}, "mean_of_all_stacks": {"electron_barrier_ev": 0.788, "hole_barrier_ev": 3.415, "percent_with_a_gap": 100.0}, "partly_crystallised": false, "strongest_bragg_peak_of_the_cations": 0.277, "closest_pair_across_without_hydrogen": {"atoms": "Se–O", "angstrom": 3.13}, "hydrogens_on_no_anion": 0, "oxygens_with_two_or_more_hydrogens": 1, "quench_ps": 15.6, "structure_from_learned_potential": {"lattice_angstrom": [[11.424, 0.0, 0.0], [-5.712, 9.894, 0.0], [0.0, 0.0, 25.632]], "sites_fractional": [["W", 0.1736, 0.6587, 0.0552], ["Se", 0.8407, 0.3253, 0.9895], ["Se", 0.8393, 0.3245, 0.1197], ["W", 0.3411, 0.993, 0.055], ["Se", 0.0077, 0.658, 0.99], ["Se", 0.0068, 0.6576, 0.1201], ["W", 0.1739, 0.1578, 0.0547], ["Se", 0.8429, 0.8247, 0.99], ["Se", 0.8399, 0.8245, 0.1194], ["W", 0.3418, 0.4914, 0.0549], ["Se", 0.0076, 0.1582, 0.9897], ["Se", 0.0068, 0.1573, 0.1196], ["W", 0.5081, 0.8253, 0.0544], ["Se", 0.1728, 0.4892, 0.9916], ["Se", 0.1738, 0.4913, 0.1194], ["W", 0.5076, 0.325, 0.0544], ["Se", 0.1737, 0.9908, 0.9901], ["Se", 0.1741, 0.9919, 0.1201], ["W", 0.6739, 0.6583, 0.0541], ["Se", 0.3405, 0.3247, 0.9897], ["Se", 0.3414, 0.3246, 0.1194], ["W", 0.841, 0.9915, 0.0544], ["Se", 0.5067, 0.6581, 0.9892], ["Se", 0.508, 0.6588, 0.1191], ["W", 0.674, 0.1587, 0.0543], ["Se", 0.3409, 0.8263, 0.9907], ["Se", 0.3416, 0.8256, 0.1196], ["W", 0.8402, 0.4913, 0.0546], ["Se", 0.5071, 0.1586, 0.9895], ["Se", 0.5083, 0.1594, 0.1198], ["W", 0.008, 0.8246, 0.0552], ["Se", 0.6743, 0.4915, 0.9893], ["Se", 0.6735, 0.4921, 0.1193], ["W", 0.005, 0.323, 0.055], ["Se", 0.6745, 0.9917, 0.9892], ["Se", 0.6741, 0.9919, 0.119], ["Ta", 0.3581, 0.6888, 0.5378], ["O", 0.2559, 0.6869, 0.4798], ["O", 0.1166, 0.0548, 0.4939], ["O", 0.5663, 0.1203, 0.3134], ["O", 0.1921, 0.9165, 0.7301], ["O", 0.1147, 0.7935, 0.4415], ["O", 0.5121, 0.7316, 0.6], ["Mg", 0.2757, 0.2647, 0.262], ["Mg", 0.4505, 0.3052, 0.6333], ["O", 0.6692, 0.6411, 0.5402], ["Ta", 0.6586, 0.9754, 0.4719], ["Mg", 0.2396, 0.343, 0.7152], ["Ta", 0.2763, 0.3961, 0.3855], ["O", 0.366, 0.3175, 0.5637], ["O", 0.9633, 0.8338, 0.3532], ["O", 0.0214, 0.6589, 0.7701], ["O", 0.8094, 0.6268, 0.8482], ["O", 0.6237, 0.0859, 0.5149], ["O", 0.6213, 0.4237, 0.501], ["Ta", 0.3027, 0.1026, 0.724], ["Ta", 0.538, 0.6991, 0.31], ["O", 0.3888, 0.8496, 0.5818], ["O", 0.3085, 0.0512, 0.3554], ["O", 0.6538, 0.6438, 0.4244], ["Ta", 0.1088, 0.6759, 0.8353], ["O", 0.6294, 0.3204, 0.6601], ["O", 0.0593, 0.2775, 0.7488], ["O", 0.2312, 0.689, 0.7051], ["Ta", 0.8258, 0.8315, 0.7224], ["O", 0.7142, 0.7408, 0.3238], ["O", 0.5913, 0.0339, 0.4127], ["O", 0.6266, 0.3497, 0.3612], ["Ta", 0.3093, 0.9672, 0.6033], ["O", 0.0788, 0.7972, 0.8695], ["O", 0.1664, 0.523, 0.7894], ["O", 0.9414, 0.6554, 0.5202], ["O", 0.1824, 0.4949, 0.4052], ["O", 0.2809, 0.4254, 0.2326], ["Ta", 0.5783, 0.2323, 0.5108], ["Ta", 0.4466, 0.2028, 0.3277], ["O", 0.1137, 0.2622, 0.5317], ["O", 0.3964, 0.3002, 0.7123], ["O", 0.8304, 0.2721, 0.664], ["Ta", 0.7808, 0.3631, 0.3927], ["O", 0.5347, 0.8617, 0.319], ["O", 0.6752, 0.0241, 0.6315], ["Ta", 0.7958, 0.3985, 0.6952], ["Ta", 0.0887, 0.7283, 0.7002], ["O", 0.0799, 0.1679, 0.2685], ["Mg", 0.6646, 0.1964, 0.6157], ["O", 0.631, 0.2956, 0.856], ["O", 0.5269, 0.5154, 0.6484], ["O", 0.2239, 0.9291, 0.5372], ["O", 0.7426, 0.8226, 0.6546], ["Mg", 0.8614, 0.1204, 0.6638], ["O", 0.6753, 0.6916, 0.7532], ["O", 0.9504, 0.8846, 0.5568], ["O", 0.9139, 0.8425, 0.4517], ["Ta", 0.7912, 0.7965, 0.3975], ["O", 0.4305, 0.1726, 0.4708], ["O", 0.8275, 0.0307, 0.5049], ["O", 0.5336, 0.8085, 0.4937], ["O", 0.8436, 0.3475, 0.7631], ["O", 0.3178, 0.1291, 0.8723], ["O", 0.9306, 0.9054, 0.7878], ["O", 0.469, 0.7196, 0.8176], ["O", 0.4077, 0.2066, 0.2593], ["O", 0.9642, 0.0987, 0.6105], ["O", 0.4982, 0.646, 0.2442], ["Mg", 0.5314, 0.4961, 0.7288], ["O", 0.0909, 0.2438, 0.3721], ["O", 0.7484, 0.3609, 0.5633], ["O", 0.8087, 0.0535, 0.3062], ["O", 0.2916, 0.1001, 0.6483], ["O", 0.2205, 0.5541, 0.5775], ["O", 0.737, 0.929, 0.4053], ["O", 0.0605, 0.0597, 0.8597], ["O", 0.9459, 0.5269, 0.3993], ["O", 0.702, 0.4653, 0.7465], ["Ta", 0.9829, 0.2078, 0.3125], ["O", 0.938, 0.7776, 0.6971], ["O", 0.3461, 0.3098, 0.3377], ["Ta", 0.0511, 0.8545, 0.5015], ["Ta", 0.7743, 0.5357, 0.5494], ["Ta", 0.981, 0.0629, 0.5434], ["O", 0.8699, 0.0285, 0.7283], ["Ta", 0.644, 0.6673, 0.6121], ["Mg", 0.6153, 0.6852, 0.8273], ["Ta", 0.3492, 0.6704, 0.758], ["O", 0.4934, 0.9993, 0.872], ["O", 0.2103, 0.7366, 0.3601], ["Ta", 0.9933, 0.3707, 0.8005], ["O", 0.1576, 0.8231, 0.633], ["Mg", 0.5347, 0.5328, 0.482], ["O", 0.1743, 0.138, 0.7587], ["Ta", 0.6919, 0.4671, 0.8195], ["O", 0.978, 0.48, 0.854], ["O", 0.7748, 0.5981, 0.6164], ["O", 0.2343, 0.6643, 0.8911], ["O", 0.9483, 0.5544, 0.672], ["O", 0.4402, 0.115, 0.7733], ["Ta", 0.1415, 0.6371, 0.4176], ["Ta", 0.0027, 0.1028, 0.7866], ["O", 0.7495, 0.8193, 0.8739], ["Mg", 0.4051, 0.8066, 0.8639], ["Ta", 0.4684, 0.131, 0.8451], ["Mg", 0.2944, 0.2162, 0.4948], ["Mg", 0.9287, 0.8314, 0.8585], ["O", 0.4856, 0.1521, 0.5768], ["Mg", 0.1547, 0.8801, 0.3717], ["O", 0.3489, 0.3746, 0.4451], ["O", 0.4058, 0.5634, 0.3524], ["Ta", 0.6516, 0.0391, 0.3442], ["O", 0.2846, 0.7839, 0.8045], ["O", 0.5416, 0.4825, 0.8204], ["O", 0.7356, 0.297, 0.4573], ["O", 0.3708, 0.5258, 0.7382], ["O", 0.9472, 0.2012, 0.8346], ["Ta", 0.2509, 0.3935, 0.5734], ["Ta", 0.5117, 0.8759, 0.6458], ["O", 0.0302, 0.3793, 0.2809], ["O", 0.3955, 0.5459, 0.5242], ["O", 0.4319, 0.982, 0.6632], ["O", 0.823, 0.2434, 0.3587], ["O", 0.4983, 0.8017, 0.712], ["O", 0.2169, 0.3511, 0.6415], ["H", 0.3656, 0.5181, 0.2336], ["H", 0.203, 0.4348, 0.2402], ["H", 0.0123, 0.4442, 0.2976], ["H", 0.9363, 0.8186, 0.3171], ["H", 0.2005, 0.593, 0.9166], ["H", 0.2187, 0.0963, 0.8681], ["H", 0.0477, 0.1094, 0.8875], ["H", 0.7381, 0.8849, 0.8931]]}, "structure_after_r2scan": {"lattice_angstrom": [[11.424, 0.0, 0.0], [-5.712, 9.894, 0.0], [0.0, 0.0, 25.632]], "sites_fractional": [["W", 0.2185, 0.6605, 0.0556], ["Se", 0.8851, 0.3265, 0.9903], ["Se", 0.8847, 0.3259, 0.1212], ["W", 0.3861, 0.9939, 0.056], ["Se", 0.051, 0.6597, 0.9909], ["Se", 0.0521, 0.6594, 0.1212], ["W", 0.2192, 0.1597, 0.0558], ["Se", 0.8872, 0.8266, 0.9903], ["Se", 0.8847, 0.8259, 0.1208], ["W", 0.3865, 0.4931, 0.0559], ["Se", 0.0525, 0.1599, 0.9908], ["Se", 0.0518, 0.1594, 0.1209], ["W", 0.553, 0.8261, 0.0557], ["Se", 0.2183, 0.4916, 0.9916], ["Se", 0.2184, 0.4938, 0.1202], ["W", 0.5522, 0.3264, 0.0558], ["Se", 0.2183, 0.9922, 0.9908], ["Se", 0.2192, 0.9933, 0.1213], ["W", 0.7189, 0.6597, 0.0551], ["Se", 0.3857, 0.3263, 0.9905], ["Se", 0.3859, 0.3265, 0.121], ["W", 0.8856, 0.9927, 0.0555], ["Se", 0.5518, 0.6591, 0.99], ["Se", 0.5532, 0.6597, 0.1207], ["W", 0.7187, 0.16, 0.0557], ["Se", 0.3868, 0.8275, 0.9911], ["Se", 0.3862, 0.8265, 0.1209], ["W", 0.8853, 0.4927, 0.0558], ["Se", 0.5519, 0.1604, 0.9906], ["Se", 0.5525, 0.1602, 0.1211], ["W", 0.0523, 0.8262, 0.0561], ["Se", 0.719, 0.4925, 0.9902], ["Se", 0.7188, 0.4936, 0.1207], ["W", 0.0505, 0.3255, 0.0559], ["Se", 0.7191, 0.9934, 0.9905], ["Se", 0.7192, 0.993, 0.1208], ["Ta", 0.3463, 0.6881, 0.5379], ["O", 0.2406, 0.6844, 0.481], ["O", 0.1061, 0.0556, 0.4951], ["O", 0.5575, 0.1166, 0.3115], ["O", 0.18, 0.9199, 0.7301], ["O", 0.1026, 0.7923, 0.4413], ["O", 0.5013, 0.7319, 0.5985], ["Mg", 0.2629, 0.2553, 0.2631], ["Mg", 0.4359, 0.3076, 0.6341], ["O", 0.6547, 0.6366, 0.5403], ["Ta", 0.6443, 0.9727, 0.4703], ["Mg", 0.225, 0.3434, 0.7155], ["Ta", 0.2651, 0.3933, 0.3851], ["O", 0.3549, 0.3191, 0.5635], ["O", 0.9514, 0.8282, 0.3516], ["O", 0.0086, 0.6621, 0.7713], ["O", 0.7886, 0.634, 0.8489], ["O", 0.6061, 0.0798, 0.5136], ["O", 0.6113, 0.4232, 0.499], ["Ta", 0.2921, 0.1059, 0.7247], ["Ta", 0.5253, 0.6942, 0.3085], ["O", 0.3778, 0.849, 0.5823], ["O", 0.2993, 0.0462, 0.3546], ["O", 0.6461, 0.6443, 0.4247], ["Ta", 0.0958, 0.6779, 0.8365], ["O", 0.6142, 0.3212, 0.6604], ["O", 0.0461, 0.2818, 0.7493], ["O", 0.2177, 0.6919, 0.707], ["Ta", 0.8119, 0.834, 0.7235], ["O", 0.7011, 0.7363, 0.3231], ["O", 0.5803, 0.0333, 0.4108], ["O", 0.6161, 0.3449, 0.3612], ["Ta", 0.2982, 0.9664, 0.604], ["O", 0.0636, 0.7981, 0.8703], ["O", 0.1535, 0.5264, 0.7916], ["O", 0.9296, 0.6559, 0.5198], ["O", 0.1734, 0.4939, 0.4056], ["O", 0.273, 0.4162, 0.2324], ["Ta", 0.5674, 0.2308, 0.5105], ["Ta", 0.438, 0.1984, 0.3275], ["O", 0.1, 0.2629, 0.5316], ["O", 0.3826, 0.3028, 0.7127], ["O", 0.817, 0.2743, 0.6638], ["Ta", 0.7701, 0.3573, 0.3925], ["O", 0.5203, 0.856, 0.318], ["O", 0.6659, 0.0257, 0.6309], ["Ta", 0.7831, 0.4025, 0.6944], ["Ta", 0.0757, 0.731, 0.7013], ["O", 0.0674, 0.1597, 0.2682], ["Mg", 0.6478, 0.1947, 0.6174], ["O", 0.6206, 0.3016, 0.8559], ["O", 0.5127, 0.5175, 0.6494], ["O", 0.2112, 0.9283, 0.5378], ["O", 0.7258, 0.8214, 0.6554], ["Mg", 0.8522, 0.1252, 0.6633], ["O", 0.6614, 0.6954, 0.7545], ["O", 0.9323, 0.8815, 0.5547], ["O", 0.9072, 0.8485, 0.4496], ["Ta", 0.781, 0.7955, 0.3962], ["O", 0.419, 0.1719, 0.4707], ["O", 0.8144, 0.0309, 0.5032], ["O", 0.519, 0.805, 0.4918], ["O", 0.8309, 0.3512, 0.7623], ["O", 0.3117, 0.1325, 0.8744], ["O", 0.9149, 0.9086, 0.7889], ["O", 0.4562, 0.7185, 0.8191], ["O", 0.3997, 0.2038, 0.2594], ["O", 0.9507, 0.0964, 0.6097], ["O", 0.4853, 0.6393, 0.243], ["Mg", 0.517, 0.4988, 0.7311], ["O", 0.0797, 0.2447, 0.3701], ["O", 0.7338, 0.3593, 0.5631], ["O", 0.7968, 0.0475, 0.3044], ["O", 0.2834, 0.1012, 0.6486], ["O", 0.2103, 0.5543, 0.579], ["O", 0.7239, 0.9265, 0.4034], ["O", 0.0509, 0.065, 0.8591], ["O", 0.9334, 0.5225, 0.4001], ["O", 0.6938, 0.473, 0.7453], ["Ta", 0.97, 0.2033, 0.3105], ["O", 0.9231, 0.7784, 0.6982], ["O", 0.3344, 0.3035, 0.3385], ["Ta", 0.0403, 0.8543, 0.5009], ["Ta", 0.7613, 0.5351, 0.5485], ["Ta", 0.9663, 0.0614, 0.5424], ["O", 0.8592, 0.0319, 0.7275], ["Ta", 0.6327, 0.6662, 0.6126], ["Mg", 0.607, 0.6869, 0.8298], ["Ta", 0.3374, 0.6729, 0.7593], ["O", 0.4866, 0.0025, 0.8713], ["O", 0.1964, 0.7321, 0.3602], ["Ta", 0.9791, 0.3735, 0.8011], ["O", 0.1453, 0.8242, 0.6337], ["Mg", 0.5223, 0.5321, 0.4815], ["O", 0.1602, 0.14, 0.7578], ["Ta", 0.6831, 0.472, 0.8187], ["O", 0.9606, 0.4831, 0.8541], ["O", 0.7608, 0.5954, 0.6164], ["O", 0.2207, 0.6658, 0.8932], ["O", 0.9385, 0.5574, 0.6719], ["O", 0.4297, 0.1193, 0.7734], ["Ta", 0.1283, 0.6332, 0.4178], ["Ta", 0.9902, 0.1061, 0.7869], ["O", 0.738, 0.8281, 0.8763], ["Mg", 0.3934, 0.8084, 0.8655], ["Ta", 0.4607, 0.1343, 0.8454], ["Mg", 0.2845, 0.2166, 0.4953], ["Mg", 0.9158, 0.8372, 0.8603], ["O", 0.4739, 0.151, 0.5762], ["Mg", 0.1429, 0.8755, 0.3706], ["O", 0.3373, 0.3733, 0.4451], ["O", 0.3958, 0.5593, 0.3519], ["Ta", 0.6404, 0.033, 0.3425], ["O", 0.273, 0.7865, 0.806], ["O", 0.5285, 0.4804, 0.8181], ["O", 0.724, 0.2902, 0.4571], ["O", 0.3544, 0.5263, 0.7388], ["O", 0.9324, 0.2034, 0.8344], ["Ta", 0.2371, 0.3929, 0.5735], ["Ta", 0.504, 0.8754, 0.6454], ["O", 0.0175, 0.3708, 0.2755], ["O", 0.3815, 0.5441, 0.5237], ["O", 0.4241, 0.9826, 0.6622], ["O", 0.8128, 0.239, 0.3576], ["O", 0.4859, 0.8023, 0.7124], ["O", 0.2026, 0.3459, 0.6413], ["H", 0.3568, 0.5099, 0.2329], ["H", 0.1935, 0.4256, 0.2353], ["H", 0.9868, 0.4317, 0.2861], ["H", 0.9218, 0.8105, 0.3158], ["H", 0.192, 0.5856, 0.9136], ["H", 0.2132, 0.0985, 0.8698], ["H", 0.0413, 0.1173, 0.8867], ["H", 0.7318, 0.9061, 0.8857]]}, "definitions": "The barrier for holes is the channel's valence edge less the insulator's, and that for electrons is the insulator's conduction edge less the channel's. By our own rule, the glass's valence edge passes over one filled level for every 20 anions, which in oxides usually puts it 0.2 to 0.7 eV under the highest, and with nitrogen can put it further. Its conduction edge passes over up to as many empty levels that are spread over fewer than ten atoms.", "run_times": ["r²SCAN and HSE06 on the channel in our DFT code, 2 runs (3 to 12 atoms): 24 to 45 s each on 16 vCPUs (AMD EPYC, Intel Xeon).", "melt, quench and vibrations of the glass with PET-MAD, 6 runs (104 atoms): 2,149 to 2,491 s each on 4 vCPUs (AMD EPYC).", "r²SCAN relaxation of the glass in our DFT code, 6 runs (104 atoms): 191 to 600 s each on 16 vCPUs (AMD EPYC, Intel Xeon).", "levels of the glass in our DFT code, once with HSE06 and twice with dielectric-dependent PBE0, 6 runs (104 atoms): 211 to 455 s each on 16 vCPUs (AMD EPYC, Intel Xeon).", "melt and quench of the film with PET-MAD, 16 runs (134 atoms): 938 to 2,247 s each on 4 vCPUs (AMD EPYC, Intel Xeon).", "relaxation of the sheet on the film with PET-MAD and D3, 16 runs (170 atoms): 313 to 1,190 s each on 4 vCPUs (AMD EPYC, Intel Xeon).", "r²SCAN+rVV10 relaxation of the stack in our DFT code, 16 runs (170 atoms): 83 to 154 s each on 16 vCPUs (AMD EPYC)."]}